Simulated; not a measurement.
{"formula": "Mn5Rh6Si", "space_group": "Immm", "property": "orbital make-up of the electronic states", "method": {"name": "r²SCAN, with Löwdin's projections of the states", "program": "our DFT code", "known_error": "In our tests on 61 crystals, our DFT code and VASP agreed within 0.05 eV on a centre and 1 point on a share nine times in ten, but another choice of orbitals often changes a share by 10 to 60% of itself, and typically moves a centre by 0.1 eV, or by 0.3 for an early metal's d and 0.7 for a metal's p."}, "notes": ["Our DFT code projects the states on free atoms' orbitals, made orthogonal by Löwdin's method, and our own script averages over energy, so counts and shares are approximate.", "A shell's centre is the mean energy of the middle 80% of its filled states, over all its element's atoms, and its marks are the means around their 10% and 90% points. Its count includes its share of the bonds, so a formally empty shell has one too.", "Energies are from the Fermi level, and states are counted down to −12 eV, or −17 for Si 3p. A shell may have gaps between its marks, so its centre is a mean and needn't be a level. Weight in a distant band can pull a mark far out, and the centre too.", "Densities of states are of both spins, and are converged to about 5%, except beside narrow peaks and in dips. Those at the Fermi level are averaged over about 0.1 eV, so beside a steep edge they take in its tail.", "The rest of the states lies in shells that aren't named, such as most elements' outer s, or in no orbital, as between the atoms. Most metals' empty p shells aren't projected on, so their neighbours' counts and shares take in part of that weight.", "The remaining notes are on the crystal's structure and ground state.", "r²SCAN can give a metal moments that are too large, or that the real one lacks, and can choose the wrong order.", "r²SCAN's large moments on Mn made several metals' volumes over 5% too large in our tests."], "caution": "The crystal's structure or ground state is in some doubt; see the notes after the results.", "values": {"filled_shells": {"Mn 3d": {"electrons_per_atom": 5.5, "centre_eV": -2.8, "lower_mark_eV": -4.7, "upper_mark_eV": -1.0}, "Rh 4d": {"electrons_per_atom": 8.5, "centre_eV": -2.81, "lower_mark_eV": -4.9, "upper_mark_eV": -0.9}, "Si 3p": {"electrons_per_atom": 2.8, "centre_eV": -4.57, "lower_mark_eV": -6.3, "upper_mark_eV": -1.3}}, "states_at_the_fermi_level_per_eV_per_atom": 0.45, "mean_states_per_eV_per_atom_in_ranges_from_the_fermi_level": {"−1.5 to 0 eV": 0.98, "−0.3 to 0 eV": 0.5, "0 to 0.3 eV": 0.46, "0 to 1.5 eV": 0.42}, "shares_at_the_fermi_level_percent": {"Rh 4d": 58, "Mn 3d": 25, "Si 3p": 3, "the rest": 13}, "states_at_the_fermi_level_per_eV_per_atom_of_its_element": {"Mn 3d": 0.27, "Rh 4d": 0.52, "Si 3p": 0.18}}, "structure": {"cell": {"a": 4.213, "b": 6.175, "c": 12.661}, "sites": [["Mn", "2a", 0, 0, 0], ["Mn", "4i", 0, 0, 0.3253], ["Mn", "4j", 0.5, 0, 0.1622], ["Rh", "4h", 0, 0.2282, 0.5], ["Rh", "8l", 0, 0.2599, 0.1613], ["Si", "2d", 0.5, 0, 0.5]], "relaxed_in": "r²SCAN", "starting_structure": "a calculated one from the Alexandria database"}, "ground_state": {"method": "r²SCAN", "program": "our DFT code", "energy_above_hull_meV_per_atom": 0, "magnetic_order": "antiferromagnetic"}, "notes_on_the_results": {"notes": ["Within 1.5 eV of the Fermi level the density of states, per eV and atom and averaged over about 0.1 eV, is highest (1.80) at the lower end of that range. Within 1.5 eV of the Fermi level it is lowest (0.26) at +0.55 eV.", "The remaining notes are on the crystal's structure and ground state.", "In its magnetic order, a distortion shifts atoms by up to 0.02 Å, which is averaged out in the structure that is given."]}, "run_times": {"this_property": ["Our DFT code, r²SCAN single point with density of states (24 atoms, 162 k-points, 1,056-point k-mesh for the density of states, spin-polarised): 4.9 min on 16 vCPUs (AMD EPYC)."]}}